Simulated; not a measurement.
{"material": "amorphous Al₅₂Si₃₅Hf₁₃ oxynitride with 50% N", "nominal_atomic_percent": {"Al": 21.74, "Hf": 5.43, "N": 29.1, "O": 29.1, "Si": 14.63}, "how_its_cells_were_made": "The learned potential PET-MAD-S 1.6 cooled 6 melts of about 100 atoms (starting temperature 3800 to 4200 K) at 84 to 93 K/ps, with its pressure corrected to DFT's, to 45% of their starting temperature, and then to 300 K in a few ps. VASP, in r²SCAN+rVV10 without spin, then relaxed each glass's atoms and volume at 0 K. Springs kept the hot anions from pairing. So fast a quench leaves more disorder than a real glass has, and the composition may really crystallise or unmix.", "cell": "Number 3 of 6. One cell's values scatter about the glass's.", "atoms_in_the_cell": {"Al": 21, "Hf": 5, "N": 29, "O": 28, "Si": 15}, "structure": {"method": "A learned potential's quench, last relaxed in r²SCAN+rVV10 by our DFT code.", "cubic_cell_side_angstrom": 10.284, "positions_angstrom": {"Al": [[8.87, 6.12, 5.2], [4.32, 3.65, 6.61], [1.9, 10.12, 0.15], [8.28, 9.17, 5.93], [7.96, 6.79, 7.98], [8.46, 3.78, 7.47], [4.82, 6.85, 7.99], [0.15, 2.8, 3.01], [4.45, 9.66, 0.39], [1.3, 6.64, 3.85], [0.72, 1.68, 7.91], [10.24, 8.96, 3.95], [9.45, 1.74, 5.41], [2.47, 8.39, 8.38], [1.09, 4.7, 1.64], [2.23, 1.78, 5.04], [9.67, 8.75, 8.92], [6.99, 10.25, 0.3], [6.28, 7.11, 4.12], [3.7, 0.65, 7.62], [6.0, 9.63, 3.16]], "Hf": [[8.66, 7.69, 1.7], [2.36, 7.14, 0.78], [8.0, 4.21, 0.82], [0.91, 4.27, 5.98], [6.37, 1.6, 5.89]], "N": [[4.18, 7.84, 6.54], [3.35, 4.27, 9.84], [3.33, 9.9, 9.12], [10.11, 10.11, 5.37], [5.56, 3.45, 5.31], [0.85, 5.86, 0.31], [4.94, 0.29, 6.36], [6.35, 6.5, 8.82], [3.26, 6.91, 9.14], [2.05, 0.81, 6.68], [4.32, 2.39, 8.24], [4.21, 3.78, 2.26], [6.6, 8.53, 5.3], [2.96, 9.2, 1.47], [9.92, 2.78, 7.05], [4.78, 6.03, 1.17], [2.95, 1.11, 3.41], [1.59, 3.04, 1.97], [0.68, 2.66, 4.71], [8.63, 9.25, 0.19], [7.54, 6.14, 0.96], [3.98, 5.35, 7.16], [1.23, 5.06, 8.02], [4.45, 9.1, 3.95], [8.04, 1.36, 1.19], [2.37, 5.91, 2.53], [8.54, 5.49, 6.84], [4.65, 6.14, 4.22], [6.08, 3.54, 0.0]], "O": [[7.36, 5.62, 4.26], [8.04, 0.69, 6.15], [6.96, 2.78, 7.78], [9.12, 7.83, 4.89], [9.08, 1.73, 3.48], [8.42, 8.51, 7.58], [7.09, 3.4, 2.87], [5.77, 8.44, 0.12], [0.07, 0.01, 8.12], [2.18, 6.16, 5.33], [2.78, 3.3, 5.9], [6.65, 0.94, 3.77], [1.33, 8.37, 7.07], [6.15, 0.82, 9.33], [9.44, 6.9, 9.03], [3.56, 1.74, 0.67], [0.04, 5.44, 4.52], [9.62, 4.16, 2.06], [9.25, 9.61, 2.64], [0.53, 0.6, 0.9], [1.14, 8.56, 9.78], [5.67, 0.06, 1.55], [1.77, 8.71, 3.88], [0.07, 7.36, 2.69], [8.06, 3.17, 5.29], [9.07, 4.34, 9.34], [6.93, 8.09, 2.72], [1.69, 2.07, 9.25]], "Si": [[5.94, 2.4, 9.01], [9.33, 0.2, 1.24], [7.62, 1.81, 2.78], [6.9, 4.01, 4.48], [5.0, 9.05, 5.61], [4.02, 5.46, 2.77], [3.74, 6.39, 5.69], [2.81, 5.34, 8.56], [3.09, 2.39, 2.22], [6.1, 6.82, 0.2], [3.02, 9.64, 3.19], [0.86, 9.84, 6.63], [0.04, 5.5, 9.17], [4.71, 4.33, 0.67], [3.15, 2.61, 9.57]]}}, "density": {"method": "The volume that VASP's r²SCAN+rVV10 gave after the learned potential's quench.", "known_error": "It was 4% from the measured density (root mean square) in 45 oxide glasses and dense films.", "g_per_cm3": 4.17}, "thermal_conductivity": {"method": "Calculated by the harmonic theory of Allen and Feldman, in r²SCAN+rVV10 without spin, by our plane-wave PAW DFT code. That relaxed the cell's atoms again at its volume, to 0.003 eV/Å, and found its force constants by perturbation theory, at 500 eV and Γ. They were interpolated to 4×4×4 wavevectors, with the long-ranged forces of the Born charges. A mode's diffusivity sums its couplings to the others by the heat flux, and we gave that sum's delta function a Gaussian's standard deviation of 1.6 meV, which is four spacings of the lower half of the modes. The modes have Bose–Einstein statistics, and the structure is frozen at every temperature. Anharmonicity, the long free paths of sound waves, any electrons' heat and a film's interfaces are left out.", "known_error": "It usually reads low, and it failed its check on films. For about 55 bulk oxide glasses at room temperature, it gave a median 0.8 of the measured value, and 0.65 to 1.1 for eight in ten. About a quarter of those were measured as diffusivities, which we multiplied by our own heat capacities. For 19 oxide and nitride films the median was 0.8 too, but that range was 0.5 to 1.6, and it predicted the changes between one laboratory's films no better than assuming none. In–Zn and In–Ga–Zn oxides read 0.45 to 0.75, and no oxide of Hf or Zr could be checked. Other temperatures are nearly unchecked, and the cold values can be much lower still, as Si₃N₄'s was at 100 K.", "at_300_k_w_per_m_k": 1.12, "along_x_y_and_z_at_300_k_w_per_m_k": [1.15, 1.15, 1.05], "by_temperature_w_per_m_k": {"100 K": 0.412, "150 K": 0.662, "200 K": 0.858, "250 K": 1.01, "300 K": 1.12, "400 K": 1.27, "500 K": 1.35, "600 K": 1.41}}, "dielectric_response": {"method": "Perturbation theory in r²SCAN+rVV10 by our DFT code, on a shifted 2×2×2 mesh, with the ions' part from the harmonic modes at Γ. One soft mode can dominate that part in a cell.", "known_error": "These weren't themselves checked against measurements. In 356 oxide cells both constants were a median 2% above those of a method in VASP, whose static constant erred by about 25% against measured oxides. That one was 1.6 to 1.8 times too high for five of nine films with much La or Zr, and only 0.4 to 0.6 of the four highest measured constants, those of Nb₂O₅, SrTa₂O₆, LaLuO₃ and a bismuth borate.", "electronic_dielectric_constant": 3.81, "static_dielectric_constant": 13.3, "mean_born_charges_e": {"Al": 2.82, "Hf": 4.52, "N": -2.46, "O": -2.09, "Si": 3.2}}, "run_times": ["r²SCAN+rVV10 relaxation, perturbation theory with a field and Allen–Feldman sums in our DFT code (98 atoms): 390 s on 16 vCPUs (AMD EPYC)."]}